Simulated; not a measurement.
{"formula": "SnS2", "space_group": "P-3m1", "property": "self-trapping of a carrier as a small polaron", "of": {"carrier": "hole"}, "method": {"name": "r²SCAN+rVV10 supercell at one k-point, searched from several distortions in PBEsol, with the carrier's self-interaction avoided by taking its energy from an orbital of the distorted, neutral cell and its forces from a run with a twentieth of it, and corrected for the cell's size", "program": "VASP 6.6.1, with our DFT code for the permittivities, and pydefect 0.10.1 for the correction", "known_error": "In 34 cases in oxides and halides, of which only three were free holes, it agreed with measurement on whether a carrier traps itself."}, "notes": ["A starting distortion around a single atom was calculated for S, and for no other element.", "The values leave out spin–orbit coupling.", "The remaining notes are on the crystal's structure and ground state.", "The gap in r²SCAN+rVV10 is typically 20 to 30% too narrow, by our tests."], "caution": "Some of these results are doubtful; see the notes after them.", "structure": {"cell": {"a": 3.661, "c": 5.965}, "sites": [["Sn", "1a", 0, 0, 0], ["S", "2d", "1/3", "2/3", 0.2455]], "relaxed_in": "r²SCAN+rVV10", "starting_structure": "a measured one from the Crystallography Open Database"}, "values": {"trapping_energy_eV": 0.0}, "ground_state": {"method": "r²SCAN+rVV10", "program": "our DFT code", "energy_above_hull_meV_per_atom": 0, "magnetic_order": "none"}, "notes_on_the_results": {"notes": ["The supercell has 54 atoms, and its images lie 11.0 Å apart. In that cell, at one mean-value k-point, away from Γ, VASP relaxed three starting distortions with PBEsol, and then with r²SCAN+rVV10 the two lowest that stayed localised. In r²SCAN+rVV10, at that k-point, the undistorted cell's highest filled orbital is 95% on S and 5% on Sn, counting only what lies within spheres about the atoms.", "No self-trapped hole was found. Held on a pair of S that were 3.62 Å apart, it costs 0.02 eV more than a free hole at the valence-band top, and is on the verge of spreading out. So the trapping energy is given as 0, though that cost is within this method's error. A large polaron, wider than the cell, isn't ruled out."]}, "run_times": {"this_property": ["Our DFT code, r²SCAN single point, 2 runs (3 atoms): 3 s (196 k-points) and 4 s (700 k-points) on 4 vCPUs.", "Our DFT code, r²SCAN single point with band energies, 3 runs (3 atoms, 196 k-points): from 3 s (bands at 32 k-points) to 5 s (bands at 127 k-points) on 4 vCPUs, summing to 11 s.", "Our DFT code, r²SCAN DFPT Γ-point phonons, permittivity and Born charges with their ground state (3 atoms, 243 k-points, further k-points of its own for the field's response): 20 s on 4 vCPUs (AMD EPYC).", "pydefect, finite-size charge corrections, 5 runs: 3 to 5 s each on 4 vCPUs (AMD EPYC), summing to 22 s."]}}